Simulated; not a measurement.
{"formula": "Li4Au2CdGe", "space_group": "P-4m2", "property": "relaxed structure and formation energy", "method": {"name": "r²SCAN", "program": "our DFT code", "known_error": "On alloys and other crystals with few anions or none in our tests, it missed measured formation enthalpies by 0.05 eV per atom and volumes by 1.5% on average. Its competing phases and elements may have used any of our builds. Put on one zero, their energies agreed within 0.13 meV per atom in nine of ten, but about one magnetic run in fifty ended in another state."}, "notes": ["A learned potential took the relaxation's first steps, and DFT finished it. No distortion of lower symmetry was looked for, except any that an order of spins or orbitals brings, so the crystal may be unstable against one.", "The values with spin–orbit coupling rest on a further run, with no atom moved. All the others leave it out. In our tests on six compounds, our DFT code and VASP differed by 0.01 eV per atom on average in the coupling's effect on the formation energy.", "The hull is built from a list of measured and predicted phases of these elements, in the same method. Most of those were relaxed by a learned potential and then loosely by DFT, which in a few left the potential's cell as it was.", "In our tests the cohesive energies of 22 transition metals missed by 0.4 eV per atom on average, and a compound carries its elements' errors in proportion.", "The states at the Fermi level are averaged over about 0.1 eV.", "A label such as Li1 counts that element's sites, in the structure's order.", "The formation energy is relative to bcc Li, fcc Au, hcp Cd and diamond Ge.", "Our list of phases has no other structure of this formula, so none was compared."], "structure": {"cell": {"a": 4.439, "c": 6.395}, "sites": [["Li", "1a", 0, 0, 0], ["Li", "1c", 0.5, 0.5, 0.5], ["Li", "2g", 0, 0.5, 0.2664], ["Au", "2g", 0, 0.5, 0.7271], ["Cd", "1b", 0.5, 0.5, 0], ["Ge", "1d", 0, 0, 0.5]], "relaxed_in": "r²SCAN", "before_relaxation": {"source": "a calculated one from the Open Quantum Materials Database", "space_group": "P-4m2", "cell": {"a": 4.492, "c": 6.357}, "sites": [["Li", "1a", 0, 0, 0], ["Li", "1c", 0.5, 0.5, 0.5], ["Li", "2g", 0, 0.5, 0.2638], ["Au", "2g", 0, 0.5, 0.7273], ["Cd", "1b", 0.5, 0.5, 0], ["Ge", "1d", 0, 0, 0.5]]}}, "values": {"formation_energy_eV_per_atom": -0.46, "energy_above_hull_meV_per_atom": 4, "cohesive_energy_eV_per_atom": 2.72, "band_gap_eV": 0.0, "states_at_fermi_level_per_eV_per_atom": 0.28, "unenhanced_sommerfeld_coefficient_mJ_per_K2_per_mol_of_atoms": 0.65, "density_g_per_cm3": 7.99, "volume_Å3_per_atom": 15.75, "magnetic_order": "none", "formation_energy_with_spin_orbit_eV_per_atom": -0.47, "band_gap_with_spin_orbit_eV": 0.0, "states_at_fermi_level_with_spin_orbit_per_eV_per_atom": 0.28, "dimensions_of_bonding": 3, "is_polar": false, "nearest_neighbours_Å": {"Au–Ge": 2.65, "Li–Au": 2.65, "Li–Li": 2.68, "Li–Cd": 2.8}, "neighbours": {"Li1": "4 Li at 2.80 Å, 4 Au at 2.82 Å, 4 Cd at 3.14 Å and 2 Ge at 3.20 Å", "Li2": "4 Au at 2.65 Å, 4 Li at 2.68 Å, 4 Ge at 3.14 Å and 2 Cd at 3.20 Å", "Li3": "4 Li (2 at 2.68 and 2 at 2.80 Å), 2 Ge at 2.68 Å, 2 Cd at 2.80 Å and 5 Au (1 at 2.95 and 4 at 3.14 Å)", "Au": "9 Li at 2.65 to 3.14 Å, 2 Ge at 2.65 Å and 2 Cd at 2.82 Å", "Cd": "10 Li (4 at 2.80, 4 at 3.14 and 2 at 3.20 Å) and 4 Au at 2.82 Å", "Ge": "4 Au at 2.65 Å and 10 Li (4 at 2.68, 4 at 3.14 and 2 at 3.20 Å)"}, "lowest_mixture_of_other_formulas": [{"formula": "Li2AuCd", "space_group": "I-4m2", "share_of_atoms": 0.5, "formation_energy_eV_per_atom": -0.43, "structure_is_from": "Alexandria"}, {"formula": "Li2AuGe", "space_group": "F-43m", "share_of_atoms": 0.5, "formation_energy_eV_per_atom": -0.497, "structure_is_from": "the Materials Project"}], "energy_above_that_mixture_meV_per_atom": 4}, "notes_on_the_results": {"notes": ["The relaxed crystal is itself among the listed phases, one from OQMD.", "No lower state came from starting with parallel spins."]}, "run_times": {"relaxation_and_ground_state": ["The learned potential PET-MAD, first guess at the structure, which DFT may not use (8 atoms): 18 s on 4 vCPUs (AMD EPYC).", "Our DFT code, r²SCAN single point, 5 runs (8 atoms): from 12 s (256 k-points, light settings) to 28 s (720 k-points) on 4 vCPUs (Intel Xeon), summing to 1.7 min.", "Our DFT code, r²SCAN relaxation (8 atoms, 294 k-points, 5 steps): 30 s on 4 vCPUs (Intel Xeon).", "Our DFT code, r²SCAN single point with band energies (8 atoms, 384 k-points, bands at 186 k-points): 38 s on 4 vCPUs (Intel Xeon).", "Our DFT code, r²SCAN single point with density of states (8 atoms, 245 k-points, 1,960-point k-mesh for the density of states): 27 s on 4 vCPUs (Intel Xeon).", "Our DFT code, r²SCAN+SOC single point with density of states (8 atoms, 245 k-points, 1,960-point k-mesh for the density of states): 35 s on 16 vCPUs (Intel Xeon).", "Together these used 24 vCPU-minutes."]}}